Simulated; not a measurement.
{"formula": "FeBO3", "space_group": "P2_1/c", "property": "magnetic ground state among collinear orders", "method": {"name": "r²SCAN+U (U = 2.5 eV on Fe)", "program": "dft", "known_error": "On oxides and halides with a U in our tests, it told rightly whether a magnet has a net moment or is an antiferromagnet in 158 of 184, missed measured ordered moments by 0.3 μB on average, and gave an order to 10 of 11 that really have none. Its competing phases and elements may have used any of our builds. Put on one zero, their energies agreed within 0.13 meV per atom in nine of ten, but about one magnetic run in fifty ended in another state."}, "notes": ["The moments are spins alone, and a site's is that within a sphere whose radius is about 0.4 of its atom's shortest bond.", "A label such as O2 counts that element's sites, in the structure's order.", "In our tests on oxides, the gap in r²SCAN with a U missed measured ones by 0.5 eV on average, and was about as often too wide as too narrow."], "caution": "Some of these results are doubtful; see the notes after them.", "values": {"magnetic_order": "antiferromagnetic", "kind_of_order_is_decided_in_this_method": true, "net_moment_μB_per_formula_unit": 0.0, "site_moments_μB": {"Fe": [3.86, -3.86], "O2": [0.07, -0.07]}, "list_of_orders": [{"order": "the ground state's order (spins opposed in all of the Fe–Fe pairs at 3.34 Å, all at 3.66 Å, all at 4.31 Å and none at 4.68 Å)", "energy_meV_per_magnetic_atom": -124}, {"order": "spins opposed in all of the Fe–Fe pairs at 3.34 Å, all at 3.66 Å, none at 4.31 Å and none at 4.68 Å", "energy_meV_per_magnetic_atom": -123}, {"order": "spins opposed in none of the Fe–Fe pairs at 3.34 Å, all at 3.66 Å, all at 4.31 Å and all at 4.68 Å", "energy_meV_per_magnetic_atom": -71}, {"order": "spins opposed in none of the Fe–Fe pairs at 3.34 Å, all at 3.66 Å, none at 4.31 Å and all at 4.68 Å", "energy_meV_per_magnetic_atom": -69}, {"order": "parallel spins", "energy_meV_per_magnetic_atom": 0}]}, "structure": {"cell": {"a": 4.668, "b": 5.019, "c": 10.22, "beta": 113.84}, "sites": [["Fe", "4e", 0.1977, 0.1414, 0.217], ["B", "4e", 0.1096, 0.5928, 0.096], ["O", "4e", 0.018, 0.207, 0.8415], ["O", "4e", 0.101, 0.656, 0.9538], ["O", "4e", 0.4023, 0.0197, 0.6964]], "relaxed_in": "r²SCAN+U (U = 2.5 eV on Fe)", "starting_structure": "a calculated one from the Alexandria database"}, "ground_state": {"method": "r²SCAN+U", "program": "dft", "energy_above_hull_meV_per_atom": 132}, "notes_on_the_results": {"notes": ["By their coarse meshes of k-points, the list's energies can be several meV off.", "The crystal lies 132 meV per atom above another structure of this formula, a measured one (COD 1511131) in space group R-3c.", "Spins are opposed in all of the Fe–Fe pairs at 3.34 Å and in all at 3.63 Å. The spins form alternating (1 0 −2) layers, 1.9 to 2.2 Å apart.", "This is the lowest state found from 14 collinear starts. The list's distances and energies, per Fe, are from rougher runs with fewer k-points, on the structure relaxed from parallel spins. With the two compared states relaxed and with the full k-points, this state lies 131 meV per Fe below parallel spins. The list leaves out further states, from −68 up."]}}